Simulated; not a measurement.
{"formula": "C6H6O3", "space_group": "P-1", "property": "Bader charges", "method": {"name": "r²SCAN+rVV10, with Bader's analysis of the density", "program": "our DFT code", "known_error": "In our tests on over 100 crystals, our DFT code's and VASP's mean charges of an element differed by 0.01 e in the median, and by about 0.3 e at most, in perchlorates, where our DFT code's match a calculation with all the electrons."}, "notes": ["Sites are numbered by element in the order of the structure's list, and are given only where an element's atoms differ by 0.05 e or more.", "A Bader charge is not an oxidation state: in a salt it's usually smaller, and in an alloy it also counts how the atoms share the space.", "Our own script averages the atoms' charges, and gives any maximum of the density on a bond between two like atoms of a non-metal or metalloid to those atoms.", "The remaining notes are on the crystal's structure and ground state.", "In a crystal of molecules, the gap in r²SCAN+rVV10 was typically 35 to 45% narrower than by G₀W₀ in our tests."], "structure": {"cell": {"a": 5.402, "b": 6.818, "c": 7.575, "alpha": 104.24, "beta": 100.33, "gamma": 98.37}, "sites": [["C", "2i", 0.072, 0.2839, -0.0005], ["C", "2i", 0.1175, 0.7914, 0.704], ["C", "2i", 0.1218, 0.3258, 0.3323], ["C", "2i", 0.1677, 0.8255, 0.0229], ["C", "2i", 0.2311, 0.3753, 0.1863], ["C", "2i", 0.2497, 0.8547, 0.5661], ["H", "2i", 0.1274, 0.7942, 0.4264], ["H", "2i", 0.2318, 0.3848, 0.4757], ["H", "2i", 0.3025, 0.8937, 0.1557], ["H", "2i", 0.2973, 1.0234, 0.6021], ["H", "2i", 0.325, 0.3999, 0.8788], ["H", "2i", 0.4279, 0.7962, 0.5681], ["O", "2i", 0.1568, 0.3049, 0.8485], ["O", "2i", 0.2618, 0.8636, 0.879], ["O", "2i", 0.4477, 0.4872, 0.2141]], "relaxed_in": "r²SCAN+rVV10", "starting_structure": "a measured one from the Crystallography Open Database"}, "values": {"mean_charges_e": {"C": 0.43, "H": 0.18, "O": -1.22}, "charges_of_unlike_sites_e": {"C1": 0.64, "C2": 0.49, "C3": -0.01, "C4": 0.52, "C5": 0.94, "C6": -0.02, "H1": 0.09, "H2": 0.11, "H3": 0.12, "H4": 0.06, "H5": 0.66, "H6": 0.05, "O1": -1.23, "O2": -1.18, "O3": -1.24}, "mean_basin_volumes_Å3": {"C": 8.8, "H": 5.3, "O": 15.2}}, "ground_state": {"method": "r²SCAN+rVV10", "program": "our DFT code", "energy_above_hull_meV_per_atom": 260, "magnetic_order": "none"}, "notes_on_the_results": {"notes": ["The remaining notes are on the crystal's structure and ground state.", "Its volume ends 9% smaller and its cell's b ends 7% shorter than in the measured structure from which it began. The calculation leaves out thermal and zero-point expansion.", "Another structure of this formula, in space group P2_12_12_1, made of separate C₆H₆O₃ molecules whose atoms are bonded differently, lies 56 meV per atom below the crystal."]}, "run_times": {"this_property": ["Our DFT code, r²SCAN+rVV10 single point with Bader charges (30 atoms, 168 k-points): 24 s on 16 vCPUs (Intel Xeon)."]}}